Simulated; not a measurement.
{"formula": "FePt6Cu", "space_group": "Fm-3m", "property": "magnetic ground state among collinear orders", "method": {"name": "r²SCAN", "program": "dft", "known_error": "On metals of V to Ni other than oxides and halides in our tests, it told rightly whether a magnet has a net moment or is an antiferromagnet in 82 of 96, made strong magnets' net moments 14% too large on average, and gave moments to 13 of 22 that have no magnetic order. Its competing phases and elements may have used any of our builds. Put on one zero, their energies agreed within 0.13 meV per atom in nine of ten, but about one magnetic run in fifty ended in another state."}, "notes": ["The moments are spins alone, and a site's is that within a sphere whose radius is about 0.4 of its atom's shortest bond.", "The values with spin–orbit coupling rest on a further run, with no atom moved and the spins started along c. All the others leave it out.", "The polarisation is averaged over about 0.1 eV.", "Moments that are too large can reverse the polarisation's sign, as they do in iron.", "r²SCAN puts the magnetic metals Cr, Fe and Co too low in energy beside many of their compounds, so one that has been made can seem unstable, most of all where that element is among its competing phases.", "In our tests r²SCAN made most magnetic metals' net moments too large, a few by over half. A weak moment can be several times too large, and even a large one may not be real."], "caution": "Some of these results are doubtful; see the notes after them.", "structure": {"cell": {"a": 7.749}, "sites": [["Fe", "4a", 0, 0, 0], ["Pt", "24d", 0, 0.25, 0.25], ["Cu", "4b", 0.5, 0.5, 0.5]], "relaxed_in": "r²SCAN", "starting_structure": "a calculated one, made by putting other elements into a structure from the Materials Project or the Crystallography Open Database and relaxing it with the learned potential PET-OMat"}, "values": {"magnetic_order": "ferromagnetic", "kind_of_order_is_decided_in_this_method": true, "net_moment_μB_per_formula_unit": 4.5, "magnetisation_T": 0.45, "site_moments_μB": {"Fe": 3.54, "Pt": 0.21, "Cu": -0.09}, "spin_polarisation_at_fermi_level_percent": 14, "with_spin_orbit": {"sizes_of_spin_moments_μB": {"Fe": 3.51, "Pt": 0.19}, "net_spin_moment_μB_per_formula_unit": 4.38}, "without_it_on_the_same_k_points": {"sizes_of_spin_moments_μB": {"Fe": 3.54, "Pt": 0.21}, "net_spin_moment_μB_per_formula_unit": 4.54}, "list_of_orders": [{"order": "parallel spins", "energy_meV_per_magnetic_atom": 0}, {"order": "spins opposed in 2/3 of the Fe–Fe pairs at 5.48 Å", "energy_meV_per_magnetic_atom": 11.3}, {"order": "spins opposed in 1/4 of the Fe–Fe pairs at 5.48 Å", "energy_meV_per_magnetic_atom": 54}, {"order": "spins opposed in half of the Fe–Fe pairs at 5.48 Å", "energy_meV_per_magnetic_atom": 56}]}, "measured": ["Measured on FeCuPt6 (alloy, Pm-3m): saturation moment per atom 0.5125 μB (5 K, SQUID magnetization at 5 T)."], "ground_state": {"method": "r²SCAN", "program": "dft", "energy_above_hull_meV_per_atom": 16}, "notes_on_the_results": {"notes": ["By their coarse meshes of k-points, the list's energies can be several meV off.", "The crystal lies 16 meV per atom above another structure of this formula, one from Alexandria in space group P4/mmm.", "This is the lowest state found from five collinear starts. The list's distances and energies, per Fe, are from rougher runs with fewer k-points, on the structure relaxed from parallel spins. With the two compared states relaxed and with the full k-points, the best other state lies 21 meV per Fe higher. The list leaves out the state without moments, which lies at +1970."]}}